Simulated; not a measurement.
{"formula": "PrNi4Cd", "space_group": "F-43m", "property": "surface energy and work function", "of": {"face": "(3 1 1)", "terminations": ["half a plane of Ni, with Pr at 0.81 Å beneath it as cut", "half a plane of Ni, with Cd at 0.80 Å beneath it as cut"]}, "method": {"name": "r²SCAN on a slab", "program": "our DFT code", "known_error": "In our r²SCAN tests on four faces of Fe and Ni, work functions were 0.25 to 1.0 eV too low, and Fe's mean surface energy matched measurement; other magnets' are untested."}, "notes": ["The slab was started in the crystal's magnetic order, and no other was tried at the face.", "The surface stress is rough: in our test on one face of a metal, it went from 0.8 to 1.9 N/m with the mesh and the thickness.", "The cut leaves half of one plane on each side, and a face that ends in a whole plane can have very different values.", "The cut breaks 18.0 Ni–Cd (2.94 Å), 18.0 Pr–Ni (2.94 Å), 16.8 Ni–Ni (2.47 to 2.54 Å) and 7.2 Pr–Cd (3.07 Å) bonds per nm², for the two new faces together.", "The slab's two sides differ, so its energy and stress are their means, and any pair of numbers is in the order of the terminations.", "The slab is bare and stoichiometric. A learned potential (PET-OMat) chose its cut and starting positions, from which r²SCAN relaxed it, with its middle held. A reconstruction may have been missed, and no other thickness was tried.", "The remaining notes are on the crystal's structure and ground state.", "Pr is calculated as trivalent, with its 4f electrons held in the core, so their moment and levels are left out. Its PAW file is pslibrary's, regenerated with an added f projector that was set by agreement with VASP."], "caution": "The crystal's structure or ground state is in some doubt; see the notes after the results.", "structure": {"cell": {"a": 7.092}, "sites": [["Pr", "4a", 0, 0, 0], ["Ni", "16e", 0.6232, 0.6232, 0.6232], ["Cd", "4c", 0.25, 0.25, 0.25]], "relaxed_in": "r²SCAN", "starting_structure": "a calculated one from the Materials Project", "slab": {"atoms": 60, "thickness_A": 10.7, "surface_cell": {"a": 8.69, "b": 10.03, "gamma": 73.2}}}, "values": {"mean_surface_energy_J_per_m2": 1.6, "work_function_eV": [3.38, 4.01], "mean_tensile_surface_stress_averaged_over_directions_N_per_m": 2.0, "outer_atoms_move_out_from_slab_middle_A": [{"Ni": -0.27}, {"Ni": -0.29}]}, "ground_state": {"method": "r²SCAN", "program": "our DFT code", "energy_above_hull_meV_per_atom": 12, "magnetic_order_without_4f_moments": "ferromagnetic"}, "notes_on_the_results": {"notes": ["Another cut of this face gives 1.57 J/m², as the mean of its two sides.", "The remaining notes are on the crystal's structure and ground state.", "DFT often gives a metal weak moments, outside its 4f shells, that the real one lacks, so this one's may not be real. In the real crystal, ordered 4f spins can induce such weak moments, and set their order."]}, "run_times": {"this_property": ["The learned potential PET-OMat, first guess at the structure, which DFT may not use (6 atoms): 6 s on 4 vCPUs (Intel Xeon).", "The learned potential PET-OMat, screening and relaxations of candidate slabs, 3 runs (at most 96 atoms): from 28 s (1 face) to 2.5 min (7 faces) on 16 vCPUs (AMD EPYC), summing to 3.5 min.", "Our DFT code, r²SCAN relaxation in a fixed cell, 7 runs (spin-polarised, cell with vacuum): from 79 s (18 atoms, 64 k-points, 4 steps) to 14 min (60 atoms, 20 k-points, 5 steps) on 16 vCPUs (Intel Xeon), summing to 34 min.", "Our DFT code, r²SCAN single point, 11 runs (spin-polarised): from 59 s (18 atoms, 121 k-points, cell with vacuum) to 17 min (60 atoms, 42 k-points, cell with vacuum) on 16 vCPUs (Intel Xeon), summing to 62 min.", "Our DFT code, r²SCAN single point, 2 runs (6 atoms, spin-polarised): 6.4 min (1,936 k-points) and 7.6 min (2,299 k-points) on 4 vCPUs (Intel Xeon).", "Together these used 28 vCPU-hours.", "These runs were for 7 cuts of its faces together."]}}